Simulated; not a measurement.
{"material": "amorphous As₂₇Ge₁₅Se₄₃Te₁₅", "family": "infrared chalcogenide glasses", "design": {"base": "Se", "second": "Ge", "second_percent": 15, "third": "As", "third_percent": 27, "fourth": "Te", "fourth_percent": 15}, "nominal_atomic_percent": {"As": 27.0, "Ge": 15.0, "Se": 43.0, "Te": 15.0}, "method": "One cell of this glass, which learned potentials quenched from the melt and DFT then relaxed. One cell's values scatter about the glass's. The melts were cooled under a load, which was chosen to bring six trial glasses near their measured densities. So fast a quench leaves more disorder than a real glass has, and the composition may really crystallise or unmix. VASP then calculated the cells in r²SCAN+rVV10 at one k-point, without spin. A cell counts as relaxed if no force is over 0.15 eV/Å. A learned potential proposes how the ions follow a strain or a field, and directions in which it slides are pinned. That can leave one cell's modulus a fifth too high. The moduli are Voigt's averages, an upper bound. Neighbours are counted within 0.4 Å of the sum of their covalent radii but not across four-membered rings, and their means are over the atoms. The mean bond length averages each kind of bond's median. The formation energy is from the elements' crystals and molecules, whose runs had their own cutoff and k-meshes, with no correction. The electrons' responses are plain r²SCAN's. The spectrum is of independent electrons on a finer mesh, with the empty bands raised by HSE06's shift. Tauc's line is fitted where α is 100,000 to 400,000 per cm. The index is at 1550 nm, from that spectrum alone. The index leaves out the defects' absorption, below the Tauc gap or under 0.25 eV in r²SCAN. A nearly gapless cell's index can be a fifth from the others'.", "check_against_measurements": {"summary": "Against measurements on chalcogenide films and glasses, this method's mean error, and its root-mean-square error in a change, were: density 3% low and 4% (32 cases, and 1 with no value); Young's modulus 14% low and 20% (32 cases); index 7% high and 11% (18 cases); dielectric constant κ 4% high and 24% (8 cases, and 2 with no value); Tauc gap 22% low and 29% (27 cases). Over amorphous materials of all sorts, they were 1% high and 2% for 50 bond lengths, and 1% high and 13% for 53 coordination numbers. Between like materials the Tauc gap did no better than predicting no change. There were too few cases to judge dielectric constant κ. No formation energy or thermal conductivity was compared.", "properties": {"density": {"bar": "met", "least_change_taken_as_resolved": "10%"}, "Young's modulus": {"bar": "missed, with an error in a change of 20%, against a bar of 13% and 44% for predicting no change", "least_change_taken_as_resolved": "22%"}, "refractive index": {"bar": "missed, with an error in a change of 11%, against a bar of 3.5% and 22% for predicting no change", "least_change_taken_as_resolved": "13%"}, "mean bond length": {"bar": "missed, with an error in a change of 2.7% among films, against a bar of 2% and 22% for predicting no change", "least_change_taken_as_resolved": "4%"}, "mean coordination number": {"bar": "missed, with an error in a change of 13% (15% among films), against a bar of 10% and 69% for predicting no change", "least_change_taken_as_resolved": "17%"}}, "failed": {"Tauc gap, between like materials": "an error in a change of 29%, against a bar of 9% and 24% for predicting no change"}}, "atoms_in_the_cell": {"As": 26, "Ge": 15, "Se": 42, "Te": 15}, "density_g_per_cm3": 4.717, "youngs_modulus_gpa": 19.121, "mean_coordination": 2.551, "mean_bond_length_angstrom": 2.479, "formation_energy_ev_per_atom": -0.055, "static_dielectric_constant": 14.092, "refractive_index": 3.159, "tauc_gap_ev": 1.127, "bulk_modulus_gpa": 15.892, "shear_modulus_gpa": 7.357, "electronic_dielectric_constant": 9.316, "hse06_gap_between_levels_at_gamma_ev": 1.303, "failures": [], "structure_from_the_learned_potential": {"cubic_cell_side_angstrom": 14.29, "positions_angstrom": {"As": [[14.282, 10.418, 4.784], [7.18, 0.188, 4.28], [11.989, 0.548, 12.826], [9.849, 5.326, 12.094], [4.336, 9.612, 3.724], [1.526, 7.973, 2.605], [11.99, 7.673, 9.626], [13.896, 12.359, 6.247], [0.6, 7.184, 11.844], [0.797, 6.176, 0.992], [3.042, 12.372, 12.427], [2.549, 3.771, 5.895], [9.83, 8.305, 8.455], [5.3, 2.602, 0.081], [12.067, 1.874, 8.072], [1.267, 0.853, 4.953], [6.442, 12.466, 7.278], [11.648, 11.277, 11.539], [7.554, 10.827, 14.071], [13.352, 13.528, 2.592], [1.649, 10.168, 0.286], [3.267, 9.906, 12.696], [12.977, 3.41, 1.545], [8.403, 1.97, 7.322], [10.83, 10.482, 7.874], [6.595, 12.143, 1.746]], "Ge": [[2.971, 0.892, 9.778], [0.592, 3.697, 9.205], [5.738, 4.627, 7.162], [3.755, 8.198, 9.184], [11.271, 6.697, 13.802], [7.632, 4.29, 2.176], [4.494, 11.223, 8.407], [7.828, 7.267, 0.856], [11.744, 3.045, 10.244], [6.858, 5.786, 10.434], [1.191, 4.532, 3.964], [6.117, 13.801, 0.015], [5.477, 3.175, 9.117], [8.336, 9.589, 5.197], [3.834, 4.116, 10.646]], "Se": [[8.542, 13.174, 2.739], [6.398, 6.661, 8.248], [7.253, 3.416, 5.745], [13.582, 11.13, 2.611], [5.502, 12.82, 5.129], [2.273, 5.341, 9.373], [10.327, 1.964, 11.828], [13.402, 3.319, 3.913], [6.232, 12.176, 12.53], [4.03, 0.563, 0.468], [10.748, 5.198, 9.813], [5.593, 3.1, 2.417], [7.469, 6.489, 3.103], [1.218, 1.575, 8.315], [7.541, 3.512, 10.225], [7.353, 1.448, 13.76], [4.233, 5.447, 5.531], [1.931, 13.086, 6.051], [6.151, 8.804, 0.026], [3.005, 2.206, 11.8], [5.141, 0.899, 8.775], [8.419, 7.178, 11.552], [13.529, 4.587, 7.471], [8.865, 14.249, 5.982], [2.3, 6.635, 13.478], [1.702, 9.184, 10.944], [0.624, 6.79, 4.47], [4.943, 5.812, 11.865], [6.79, 9.533, 3.345], [5.385, 9.857, 10.119], [3.089, 9.731, 7.273], [3.882, 7.499, 2.651], [10.441, 3.146, 6.888], [12.635, 13.857, 4.876], [13.823, 3.41, 11.324], [9.744, 11.141, 10.155], [9.88, 8.422, 0.457], [7.405, 10.237, 7.284], [1.27, 0.189, 2.65], [2.242, 4.428, 1.846], [7.767, 5.047, 14.195], [3.48, 1.815, 4.84]], "Te": [[2.449, 12.57, 9.814], [10.285, 10.883, 4.052], [3.524, 11.365, 1.77], [0.571, 12.358, 13.453], [11.516, 5.568, 1.824], [9.416, 2.824, 3.415], [13.822, 7.186, 7.848], [12.908, 13.516, 10.558], [10.534, 12.791, 13.56], [13.15, 8.503, 13.354], [13.204, 10.136, 8.992], [12.05, 9.067, 5.284], [11.015, 1.604, 1.565], [10.777, 13.939, 8.777], [9.341, 7.279, 6.011]]}}, "structure_relaxed_by_dft": {"cubic_cell_side_angstrom": 14.278, "positions_angstrom": {"As": [[14.27, 10.511, 4.39], [7.171, 0.241, 4.266], [12.26, 0.551, 13.024], [9.782, 5.295, 12.172], [4.429, 9.656, 3.618], [1.498, 8.029, 2.599], [12.049, 7.731, 9.605], [13.709, 12.343, 6.006], [0.518, 7.147, 11.825], [0.776, 6.193, 1.02], [3.143, 12.236, 12.283], [2.459, 3.797, 5.99], [9.84, 8.371, 8.458], [5.244, 2.628, 14.26], [11.647, 1.499, 8.448], [1.32, 0.868, 4.993], [6.441, 12.484, 7.21], [12.105, 11.404, 11.502], [7.654, 10.813, 14.129], [13.515, 13.749, 2.389], [1.793, 10.07, 0.318], [3.319, 9.75, 12.61], [12.911, 3.35, 1.577], [8.306, 1.656, 7.479], [10.796, 10.625, 8.066], [6.628, 12.243, 1.694]], "Ge": [[2.957, 0.826, 9.638], [0.549, 3.626, 9.227], [5.757, 4.709, 6.987], [3.842, 8.052, 9.09], [11.16, 6.678, 13.87], [7.498, 4.272, 2.271], [4.476, 11.152, 8.298], [7.727, 7.281, 0.98], [11.732, 2.996, 10.452], [6.846, 5.766, 10.385], [1.18, 4.54, 3.996], [6.184, 13.814, 14.148], [5.456, 3.217, 8.921], [8.399, 9.596, 5.187], [3.808, 4.066, 10.5]], "Se": [[8.56, 13.279, 2.676], [6.412, 6.722, 8.229], [7.188, 3.616, 5.54], [13.434, 11.348, 2.291], [5.481, 12.811, 5.062], [2.163, 5.347, 9.372], [10.562, 2.2, 12.369], [13.395, 3.318, 3.948], [6.487, 12.137, 12.447], [4.044, 0.522, 0.28], [10.784, 5.161, 9.965], [5.568, 2.888, 2.356], [7.249, 6.469, 3.192], [1.159, 1.528, 8.255], [7.516, 3.509, 10.113], [7.302, 1.522, 13.544], [3.987, 5.62, 5.69], [1.791, 13.02, 6.119], [6.171, 8.843, 14.275], [3.012, 2.115, 11.655], [5.113, 0.901, 8.63], [8.371, 7.168, 11.538], [13.343, 4.392, 7.53], [8.775, 14.057, 5.991], [2.252, 6.577, 13.435], [1.642, 9.131, 10.943], [0.74, 6.829, 4.539], [4.912, 5.72, 11.803], [6.919, 9.61, 3.273], [5.34, 9.804, 10.073], [3.157, 9.543, 7.189], [3.867, 7.568, 2.547], [10.243, 2.988, 7.09], [12.668, 14.008, 4.653], [13.899, 3.326, 11.394], [10.022, 11.006, 10.376], [9.837, 8.377, 0.684], [7.426, 10.258, 7.259], [1.515, 0.211, 2.705], [2.265, 4.466, 1.889], [7.69, 5.09, 0.002], [3.538, 1.85, 5.005]], "Te": [[2.392, 12.501, 9.714], [10.33, 10.929, 4.086], [3.605, 11.398, 1.72], [0.777, 12.237, 13.493], [11.543, 5.557, 1.898], [9.389, 2.973, 3.579], [13.658, 6.99, 7.735], [13.132, 13.805, 10.737], [10.874, 12.645, 13.58], [13.096, 8.437, 13.409], [13.309, 10.044, 8.758], [12.198, 8.931, 4.775], [10.916, 1.593, 1.778], [9.632, 0.125, 9.301], [9.399, 7.297, 6.015]]}}, "run_times": ["melt and quench on a learned NEP in LAMMPS, and an anneal on PET-MAD-S 1.6, 6 runs (98 to 102 atoms): 1,166 to 1,223 s each on 4 vCPUs (AMD EPYC).", "r²SCAN+rVV10 relaxation in VASP, 6 runs (98 to 102 atoms): 534 to 2,353 s each on 16 vCPUs (AMD EPYC, Intel Xeon).", "r²SCAN response to a field in VASP, 4 runs (98 to 102 atoms): 2,506 to 2,925 s each on 16 vCPUs (AMD EPYC).", "r²SCAN+rVV10 elastic constants in VASP, 6 runs (98 to 102 atoms): 646 to 1,328 s each on 16 vCPUs (AMD EPYC, Intel Xeon).", "HSE06 levels in VASP, 4 runs (98 to 102 atoms): 155 to 340 s each on 16 vCPUs (AMD EPYC, Intel Xeon).", "r²SCAN optical spectrum in VASP, 4 runs (98 to 102 atoms): 458 to 662 s each on 16 vCPUs (AMD EPYC).", "r²SCAN+rVV10 force constants in VASP, 3 runs (98 to 102 atoms): 566 to 833 s each on 16 vCPUs (AMD EPYC, Intel Xeon)."]}